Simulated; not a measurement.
{"formula": "CaZn3(CO3)4", "space_group": "R32", "property": "Seebeck coefficient against doping and temperature", "of": {"carriers": "electrons"}, "method": {"name": "Boltzmann equation at a constant relaxation time, on HSE06's bands with spin–orbit coupling, as our own script fitted them to its levels and r²SCAN's", "program": "The DFT code and BoltzTraP2 26.3.1", "known_error": "In our only tests with gaps over 1 eV in r²SCAN, on three oxides and TiCoSb, whose gaps reach 2.2 eV, it fell short of all 14 measured coefficients, typically by a third."}, "notes": ["BoltzTraP2 interpolated the bands from 97 k-points that symmetry leaves distinct, and misses further points near the edges by about 1 meV.", "Each mass is that of one parabolic band with as many electrons and the same conductivity or Seebeck coefficient.", "The values without an axis are for grains of all orientations side by side.", "While one sign of carrier conducts, the coefficient depends on how the relaxation time changes with energy, and not on its length. The second set of values has scattering in proportion to the density of states, which in doped crystals missed measurements by more, nearly always falling short, and sometimes had the wrong sign.", "The highest power factor is sought among the dopings of 10¹⁷ to 10²¹ per cm³ that give the coefficient the carriers' own sign, and leave the Fermi level within 0.5 eV of the gap.", "Doping only moves the Fermi level in the static crystal's bands, which is crude at 10²¹ per cm³. Phonon drag and polarons are left out, and whether the crystal can be so doped or so heated isn't calculated.", "The remaining notes are on the crystal's structure and ground state.", "The gap in r²SCAN is typically 20 to 30% too narrow, by our tests."], "values": {"net_doping_per_cm3": [1e+18, 1e+19, 1e+20, 1e+21], "seebeck_coefficient_microvolt_per_K": {"300 K": [-556, -359, -173, -53], "600 K": [-650, -452, -259, -99], "900 K": [-704, -506, -310, -132]}, "seebeck_coefficient_with_scattering_by_density_of_states_microvolt_per_K": {"300 K": [-502, -306, -128, -18], "600 K": [-590, -392, -200, -43], "900 K": [-641, -443, -248, -74]}, "seebeck_coefficient_by_axis_microvolt_per_K": {"a": {"300 K": [-556, -360, -174, -55], "600 K": [-652, -454, -261, -102], "900 K": [-707, -509, -313, -135]}, "c": {"300 K": [-553, -356, -170, -46], "600 K": [-642, -444, -250, -85], "900 K": [-692, -494, -298, -117]}}, "conductivity_over_relaxation_time_1e18_per_ohm_m_s": {"300 K": [0.028, 0.28, 2.7, 23], "600 K": [0.026, 0.26, 2.5, 21], "900 K": [0.022, 0.22, 2.2, 19]}, "conductivity_over_relaxation_time_by_axis_1e18_per_ohm_m_s": {"a": {"300 K": [0.034, 0.34, 3.3, 29], "600 K": [0.031, 0.31, 3.1, 26], "900 K": [0.028, 0.28, 2.7, 24]}, "c": {"300 K": [0.016, 0.16, 1.5, 12], "600 K": [0.014, 0.14, 1.4, 11], "900 K": [0.012, 0.12, 1.1, 9.1]}}, "fermi_level_above_the_conduction_band_bottom_eV": {"300 K": [-0.1, -0.04, 0.03, 0.2], "600 K": [-0.26, -0.14, -0.02, 0.18], "900 K": [-0.45, -0.27, -0.08, 0.15]}, "conductivity_mass_in_electron_masses": {"300 K": [1.0, 1.0, 1.0, 1.2], "600 K": [1.1, 1.1, 1.1, 1.3], "900 K": [1.3, 1.3, 1.3, 1.5]}, "seebeck_mass_in_electron_masses": {"300 K": [1.6, 1.6, 1.6, 1.8], "600 K": [1.7, 1.7, 1.7, 1.8], "900 K": [1.7, 1.7, 1.7, 1.7]}, "highest_power_factor_over_relaxation_time_1e10_W_per_m_K2_s": {"300 K": 8.6, "600 K": 23, "900 K": 34}, "doping_at_that_power_factor_per_cm3": {"300 K": 2e+20, "600 K": 5e+20, "900 K": 6e+20}, "seebeck_coefficient_at_that_power_factor_microvolt_per_K": {"300 K": -136, "600 K": -142, "900 K": -164}, "gap_of_these_bands_eV": 6.0}, "structure": {"cell": {"a": 9.53, "c": 7.807}, "sites": [["Ca", "3a", 0, 0, 0], ["Zn", "9d", 0.5379, 0, 0], ["C", "3b", 0, 0, 0.5], ["C", "9e", 0.4581, 0, 0.5], ["O", "9e", 0.5932, 0, 0.5], ["O", "9e", 0.8651, 0, 0.5], ["O", "18f", 0.0076, 0.2054, 0.1807]], "relaxed_in": "r²SCAN", "starting_structure": "a calculated one from the Alexandria database"}, "ground_state": {"method": "r²SCAN", "program": "dft", "energy_above_hull_meV_per_atom": 16, "magnetic_order": "none"}, "notes_on_the_results": {"notes": ["The bands are r²SCAN's, corrected by a fit to HSE06's own levels at 36 k-points. Near the edges the fit misses a point that is left out of it by about 2 meV, on average.", "The bands have a gap of 6.00 eV, against a gap of 4.61 eV in r²SCAN with spin–orbit coupling.", "Within 0.3 eV of their bottom, the conduction bands have minima at a point near k = (0, 0, 0.71) (2 valleys). Here k is in the reciprocal axes of the conventional cell. Valleys with a barrier of under 15 meV between them count as one."]}, "run_times": {"this_property": ["r²SCAN+SOC single point with band energies, 4 runs (20 atoms, 54 k-points): from 10 s (bands at 6 k-points) to 1.8 min (bands at 110 k-points) on 16 vCPUs (Intel Xeon), summing to 2.6 min.", "Gaussian-process model of a hybrid's correction to the bands, 3 runs: 1 to 2 s each on 4 vCPUs (AMD EPYC), summing to 4 s.", "HSE06+SOC single point with band energies, 3 runs (20 atoms, 3×3×3 k-mesh, light settings): from 1.8 min to 5.2 min (both of those: bands at 9 k-points) on 16 vCPUs, summing to 11 min.", "BoltzTraP2, band interpolation and Boltzmann transport (20 atoms, 20 bands, 97 irreducible k-points): 8 s on 4 vCPUs (AMD EPYC).", "BoltzTraP2, band interpolation and search for valleys (20 atoms, 20 bands, 97 irreducible k-points): 3 s on 4 vCPUs (AMD EPYC).", "Together these used 3.7 vCPU-hours."]}}